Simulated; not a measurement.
{"title": "The residual resistivity of RuAl (CsCl type) with P on sites of Al, 2.8 for each 100 of all its sites, which is 6% of its Al sites", "composition, at.%": {"Ru": 50.0, "Al": 47.2, "P": 2.8}, "the perfect crystal": "RuAl (CsCl type), Pm-3m (221)", "series": ["The residual resistivity of RuAl (CsCl type) with P on sites of Al", "The residual resistivity of RuAl (CsCl type) with defects, about 3 for each 100 of all the crystal's sites", "The residual resistivity of aluminides with P on sites of Al, about 3 for each 100 of all the crystal's sites"], "method": "The Kubo–Greenwood formula, summed by our own script on the levels and velocities of plane-wave PAW DFT in VASP 6.6.1, in r²SCAN, PBEsol and LDA, all on structures that PBEsol relaxed at 400 eV on 2×2×2 k-points. Each method has one self-consistent run on each cell, on 8 other inequivalent k-points, at 400 eV, with a Gaussian smearing of 0.1 eV and the PBE PAW datasets Al, P and Ru. The runs have no spin, and no moments were tried. A periodic cell conducts perfectly by itself, so each one's conductivity, as a mean over directions, was summed with an added scattering rate η of 0.1 to 0.5 eV (a Lorentzian's half width), and fitted to 1/(ρ + aη) + cη. The result is the cells' mean ρ, and the extrapolation is our own. The atoms are at rest, so it leaves out phonons, as well as grain boundaries, surfaces, spin–orbit coupling and localisation beyond the cell.", "structures found by": "Three supercells of different shapes each had 106 Ru and 106 Al sites. In each, 6 random Al atoms were replaced by P. Each cell was shaken and relaxed on the learned potential PET-MAD, and PBEsol then relaxed its atoms and its cell. The disorder is frozen in, and wasn't annealed. We didn't calculate whether the crystal would hold so much, or would hold it in this form, so a real film may instead have other defects, clusters or a second phase.", "our tests": "We compared about 680 of our results with about 3 defects for each 100 sites, in PBEsol, with the dilute limit by another method and program, which they needn't match exactly. In hosts with ample carriers, about 530 defects with no spin gave a median of 0.99 times that limit, with four fifths between 0.78 and 1.22 times, and all between 0.3 and 2.5. Another 70 weak scatterers, whose limit is under 5 µΩ·cm, gave 0.8 to 2.3 times, and 34 that were run with spin 0.2 to 1.9. In semimetals and other hosts with few carriers, 46 gave 0.1 to 3.3 times. That leaves out the cases that we call unresolved and ten whose guests lay in another place, and no larger amount was compared. The functionals share these errors, so their spread is no bound on them.", "lab check": "This method narrowly passed its lab check on crystals. r²SCAN (or PBEsol, for three with moments) was off by a factor of 1.32 on average, where our limit for passing is 1.35, against the measured residual resistivities of 21 crystals with 2 to 26% of vacancies or solutes. It gave 0.6 to 1.3 times the measured value, but 3.5 times for one nitride whose perfect crystal is unstable. It put in the right order all ten pairs that differ only in amount, and whose measured values differ by over 20%. None had interstitials or exchanged atoms, and none was of NiAl, TiN, Ru, Mo, Rh or Ir.", "results": {"r²SCAN": {"the residual resistivity, in µΩ·cm": 5.1, "the same from each cell alone, µΩ·cm": [5.1, 5.4, 4.9], "the same from η of 0.2 to 0.6 eV, µΩ·cm": 5.7, "the same for the perfect crystal, which should give zero, µΩ·cm": 0.2, "states at the Fermi level, per eV and atom": 0.7, "the perfect crystal's states there": 0.78}, "PBEsol": {"the residual resistivity, in µΩ·cm": 4.9, "the same from each cell alone, µΩ·cm": [4.9, 4.9, 4.8], "the same from η of 0.2 to 0.6 eV, µΩ·cm": 5.5, "the same for the perfect crystal, which should give zero, µΩ·cm": 0.2, "states at the Fermi level, per eV and atom": 0.74, "the perfect crystal's states there": 0.81}, "LDA": {"the residual resistivity, in µΩ·cm": 4.9, "the same from each cell alone, µΩ·cm": [4.9, 4.9, 4.8], "the same from η of 0.2 to 0.6 eV, µΩ·cm": 5.5, "the same for the perfect crystal, which should give zero, µΩ·cm": 0.2, "states at the Fermi level, per eV and atom": 0.74, "the perfect crystal's states there": 0.81}}, "the methods' range, as % of their mean": 4, "the resistivity over the number of defects for each 100 of all the sites, µΩ·cm": {"r²SCAN": 1.8, "PBEsol": 1.7, "LDA": 1.7}, "the relaxed cells, in PBEsol": {"density, g/cm³": 8.12, "the perfect crystal's density, g/cm³": 8.06, "swelling over the perfect crystal with as many sites, % by volume (unsure by 0.5 points or more)": -0.5, "the largest principal strain of any cell against the perfect crystal, at equal volumes, % (unsure by up to 2 points)": 0.2, "rms move of the atoms from their sites, Å": 0.06, "shortest and typical distance from an atom of the first element to the nearest of the second, Å": {"P–P": [3.16, 4.62], "P–Al": [2.93, 2.98], "P–Ru": [2.41, 2.45], "Al–Al": [2.83, 2.91], "Al–Ru": [2.5, 2.56], "Ru–Ru": [2.75, 2.95]}}, "the first cell": {"vectors, Å": [[-0.002, -11.877, 5.947], [2.97, -5.939, -11.896], [14.86, 2.973, 2.975]], "atoms, Å": [["Al", 4.47, -10.46, -7.42], ["Al", 4.46, -16.34, -4.45], ["Al", 4.47, -13.34, -4.46], ["Al", 4.45, -13.37, -1.49], ["Al", 4.39, -10.37, -4.47], ["Al", 4.48, -10.39, -1.5], ["Al", 4.47, -10.4, 1.5], ["Al", 4.39, -10.38, 4.47], ["Al", 4.39, -7.43, -4.39], ["Al", 4.46, -7.42, -1.52], ["Al", 4.47, -7.43, 1.49], ["Al", 4.46, -7.41, 4.47], ["Al", 4.45, -4.38, -7.42], ["Al", 4.54, -4.48, -4.47], ["Al", 4.46, -4.46, -1.51], ["Al", 4.44, -4.45, 1.49], ["Al", 7.42, -10.37, -7.5], ["Al", 4.45, -13.37, 1.5], ["Al", 4.46, -1.49, -1.49], ["Al", 4.47, -1.45, 1.51], ["Al", 7.43, -16.34, -4.44], ["Al", 7.46, -13.44, -4.46], ["Al", 7.44, -13.36, -1.49], ["Al", 7.43, -10.39, -1.42], ["Al", 7.42, -10.4, 1.42], ["Al", 7.5, -7.43, -7.5], ["Al", 7.42, -7.44, -1.43], ["Al", 7.43, -7.43, 1.49], ["Al", 7.42, -7.34, 4.47], ["Al", 10.39, -13.36, -4.46], ["Al", 7.35, -4.47, -7.42], ["Al", 7.43, -4.39, -4.48], ["Al", 7.43, -4.46, -1.5], ["Al", 7.43, -4.46, 1.48], ["Al", 10.38, -10.38, -7.42], ["Al", 7.44, -13.37, 1.49], ["Al", 7.43, -1.56, -1.48], ["Al", 7.42, -1.46, 1.49], ["Al", 10.37, -7.5, -7.41], ["Al", 10.4, -16.32, -4.46], ["Al", 10.39, -13.29, -1.49], ["Al", 10.46, -10.38, -4.46], ["Al", 10.39, -10.39, -1.5], ["Al", 10.39, -10.4, 1.5], ["Al", 10.47, -10.39, 4.46], ["Al", 10.46, -7.42, -4.47], ["Al", 10.39, -7.43, -1.51], ["Al", 10.39, -7.43, 1.5], ["Al", 10.39, -7.43, 4.46], ["Al", 13.35, -13.38, -4.46], ["Al", 10.39, -4.47, -4.39], ["Al", 10.39, -4.46, -1.5], ["Al", 10.4, -4.45, 1.49], ["Al", 10.39, -4.45, 4.46], ["Al", 10.39, -1.5, -4.46], ["Al", 10.4, -1.48, -1.49], ["Al", 10.38, -1.46, 1.49], ["Al", 13.35, -7.41, -7.44], ["Al", 10.38, 1.49, 1.49], ["Al", 13.36, -13.37, -1.48], ["Al", 13.37, -10.39, -4.46], ["Al", 13.37, -10.39, -1.49], ["Al", 13.38, -10.4, 1.5], ["Al", 13.38, -10.4, 4.46], ["Al", 13.35, -7.41, -4.47], ["Al", 13.38, -7.42, -1.48], ["Al", 13.37, -7.42, 1.48], ["Al", 13.37, -7.42, 4.47], ["Al", 13.37, -7.41, 7.44], ["Al", 13.44, -4.45, -7.44], ["Al", 13.37, -4.45, -4.46], ["Al", 13.39, -4.44, -1.49], ["Al", 13.38, -4.44, 1.47], ["Al", 13.37, -4.45, 4.46], ["Al", 16.34, -10.39, -4.46], ["Al", 13.38, -1.49, -4.46], ["Al", 13.3, -1.48, -1.48], ["Al", 13.38, -1.49, 1.47], ["Al", 13.38, -1.47, 4.47], ["Al", 13.38, 1.48, 1.48], ["Al", 16.35, -4.45, -7.42], ["Al", 16.35, -13.37, -1.48], ["Al", 16.34, -10.39, -1.49], ["Al", 16.35, -10.4, 1.5], ["Al", 1.48, -13.29, 1.49], ["Al", 16.35, -7.41, -4.46], ["Al", 16.35, -7.41, -1.5], ["Al", 1.49, -10.4, -1.48], ["Al", 1.49, -10.4, 1.49], ["Al", 1.49, -10.39, 4.47], ["Al", 16.27, -4.44, -4.45], ["Al", 16.36, -4.52, -1.5], ["Al", 1.49, -7.41, -1.5], ["Al", 1.49, -7.42, 1.48], ["Al", 4.46, -13.35, -7.43], ["Al", 16.36, -1.49, -4.53], ["Al", 1.49, -4.45, -1.41], ["Al", 1.49, -4.44, 1.49], ["Al", 1.49, -1.49, -1.49], ["Al", 4.45, -7.42, -10.48], ["P", 4.46, -7.42, -7.43], ["P", 7.42, -10.48, -4.45], ["P", 7.43, -10.4, 4.46], ["P", 7.43, -7.32, -4.48], ["P", 10.41, -4.44, -7.44], ["P", 1.49, -4.45, -4.46], ["Ru", 14.86, -2.96, 5.94], ["Ru", 17.82, -14.84, -2.97], ["Ru", 2.98, -14.84, -5.94], ["Ru", 2.97, -14.84, -2.98], ["Ru", 2.97, -11.87, -5.95], ["Ru", 2.98, -11.88, -2.97], ["Ru", 2.98, -11.88, 0.0], ["Ru", 2.98, -11.88, 2.98], ["Ru", 3.02, -8.86, -8.87], ["Ru", 3.06, -8.84, -6.03], ["Ru", 2.98, -8.91, -2.96], ["Ru", 2.98, -8.91, -0.01], ["Ru", 2.98, -8.9, 2.97], ["Ru", 3.04, -6.0, -8.85], ["Ru", 2.99, -5.94, -5.96], ["Ru", 2.91, -5.87, -3.04], ["Ru", 2.98, -5.95, -0.01], ["Ru", 2.97, -5.94, 2.97], ["Ru", 2.91, -3.04, -5.87], ["Ru", 2.92, -3.03, -3.03], ["Ru", 2.99, -2.96, 0.0], ["Ru", 2.99, 0.0, 0.02], ["Ru", 5.94, -14.83, -5.94], ["Ru", 5.95, -14.84, -2.98], ["Ru", 6.0, -11.8, -5.89], ["Ru", 5.99, -11.82, -3.02], ["Ru", 5.93, -11.9, 0.0], ["Ru", 6.0, -11.82, 3.03], ["Ru", 5.87, -8.84, -8.85], ["Ru", 5.98, -8.86, -5.91], ["Ru", 6.06, -8.92, -3.11], ["Ru", 5.93, -8.9, -0.01], ["Ru", 6.0, -8.96, 3.03], ["Ru", 5.99, -8.95, 5.89], ["Ru", 5.89, -5.99, -8.86], ["Ru", 5.92, -6.07, -5.96], ["Ru", 5.99, -6.0, -3.04], ["Ru", 5.93, -5.94, -0.01], ["Ru", 5.94, -5.94, 2.97], ["Ru", 5.94, -2.96, -5.94], ["Ru", 5.93, -2.97, -2.97], ["Ru", 5.93, -2.96, 0.01], ["Ru", 5.94, -2.97, 2.96], ["Ru", 5.99, 0.06, -0.05], ["Ru", 8.96, -14.89, -2.92], ["Ru", 8.86, -11.81, -5.9], ["Ru", 8.86, -11.82, -3.02], ["Ru", 8.92, -11.89, 0.01], ["Ru", 8.86, -11.82, 3.03], ["Ru", 8.77, -8.91, -5.82], ["Ru", 8.82, -8.91, -3.07], ["Ru", 8.93, -8.91, 0.0], ["Ru", 8.85, -8.96, 3.03], ["Ru", 8.86, -8.95, 5.89], ["Ru", 8.97, -5.87, -8.84], ["Ru", 8.88, -5.97, -5.93], ["Ru", 8.85, -6.01, -3.03], ["Ru", 8.92, -5.94, -0.01], ["Ru", 8.91, -5.94, 2.97], ["Ru", 8.98, -3.05, -6.02], ["Ru", 8.92, -2.97, -2.98], ["Ru", 8.92, -2.96, 0.0], ["Ru", 8.91, -2.96, 2.97], ["Ru", 8.86, 0.05, -0.06], ["Ru", 11.83, -14.89, -2.92], ["Ru", 11.88, -11.88, -5.94], ["Ru", 11.88, -11.89, -2.98], ["Ru", 11.89, -11.88, 0.01], ["Ru", 11.88, -11.88, 2.96], ["Ru", 11.88, -8.9, -5.95], ["Ru", 11.88, -8.9, -2.96], ["Ru", 11.88, -8.91, 0.0], ["Ru", 11.88, -8.9, 2.97], ["Ru", 11.88, -8.9, 5.96], ["Ru", 11.83, -5.89, -8.87], ["Ru", 11.79, -5.87, -6.02], ["Ru", 11.89, -5.94, -2.97], ["Ru", 11.88, -5.94, -0.01], ["Ru", 11.88, -5.94, 2.97], ["Ru", 11.88, -5.94, 5.95], ["Ru", 11.83, -3.02, -5.99], ["Ru", 11.89, -2.97, -2.99], ["Ru", 11.88, -2.97, 0.0], ["Ru", 11.89, -2.96, 2.97], ["Ru", 11.88, 0.0, 0.02], ["Ru", 11.88, 0.0, 2.96], ["Ru", 14.85, -14.84, -2.98], ["Ru", 14.85, -11.88, -2.97], ["Ru", 14.85, -11.87, 0.0], ["Ru", 14.91, -11.93, 3.03], ["Ru", 14.85, -8.9, -5.95], ["Ru", 14.86, -8.9, -2.98], ["Ru", 14.86, -8.91, 0.0], ["Ru", 14.85, -8.91, 2.97], ["Ru", 14.85, -8.91, 5.96], ["Ru", 14.85, -5.94, -5.94], ["Ru", 14.86, -5.93, -2.98], ["Ru", 14.86, -5.93, 0.0], ["Ru", 14.86, -5.93, 2.97], ["Ru", 14.86, -5.94, 5.95], ["Ru", 14.85, -2.96, -5.94], ["Ru", 14.94, -2.9, -2.91], ["Ru", 14.92, -2.91, -0.06], ["Ru", 14.85, -2.97, 2.98], ["Ru", 14.92, -0.05, -0.05], ["Ru", 14.85, 0.0, 2.98]]}, "run_times": ["relaxations with the learned potential PET-MAD, and not DFT, 4 runs (212 atoms): 22 to 30 s each on 4 vCPUs (AMD EPYC).", "PBEsol relaxation, in VASP, 4 runs (212 atoms): 563 to 1,240 s each on 32 vCPUs (AMD EPYC, Intel Xeon).", "r²SCAN single point with optical matrix elements, in VASP, 6 runs (212 atoms): 1,900 to 2,964 s each on 32 vCPUs (AMD EPYC, Intel Xeon).", "PBEsol single point with optical matrix elements, in VASP, 6 runs (212 atoms): 965 to 2,760 s each on 32 vCPUs (AMD EPYC, Intel Xeon).", "LDA single point with optical matrix elements, in VASP, 6 runs (212 atoms): 1,950 to 2,342 s each on 32 vCPUs (AMD EPYC)."]}